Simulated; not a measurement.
{"formula": "La5PdZn4", "space_group": "P4/mmm", "property": "relaxed structure and formation energy", "method": {"name": "r²SCAN", "program": "dft", "known_error": "On alloys and other crystals with few anions or none in our tests, it missed measured formation enthalpies by 0.05 eV per atom and volumes by 1.5% on average. Its competing phases and elements may have used any of our builds. Put on one zero, their energies agreed within 0.13 meV per atom in nine of ten, but about one magnetic run in fifty ended in another state."}, "notes": ["A learned potential took the relaxation's first steps, and DFT finished it. No distortion of lower symmetry was looked for, except any that an order of spins or orbitals brings, so the crystal may be unstable against one.", "The hull is built from a list of measured and predicted phases of these elements, in the same method. Most of those were relaxed by a learned potential and then loosely by DFT, which in a few left the potential's cell as it was.", "In our tests the cohesive energies of 22 transition metals missed by 0.4 eV per atom on average, and a compound carries its elements' errors in proportion.", "The states at the Fermi level are averaged over about 0.1 eV.", "A label such as La1 counts that element's sites, in the structure's order.", "The formation energy is relative to double hcp La, fcc Pd (ferromagnetic in r²SCAN, unlike the real metal; the moments lower that metal by about 10 meV per Pd atom) and hcp Zn.", "Our list of phases has no other structure of this formula, so none was compared."], "structure": {"cell": {"a": 3.754, "c": 18.523}, "sites": [["La", "1a", 0, 0, 0], ["La", "2g", 0, 0, 0.2015], ["La", "2g", 0, 0, 0.4054], ["Pd", "1d", 0.5, 0.5, 0.5], ["Zn", "2h", 0.5, 0.5, 0.1013], ["Zn", "2h", 0.5, 0.5, 0.3011]], "relaxed_in": "r²SCAN", "before_relaxation": {"source": "a calculated one from the Alexandria database", "space_group": "P4/mmm", "cell": {"a": 3.768, "c": 18.526}, "sites": [["La", "1a", 0, 0, 0], ["La", "2g", 0, 0, 0.2021], ["La", "2g", 0, 0, 0.4056], ["Pd", "1d", 0.5, 0.5, 0.5], ["Zn", "2h", 0.5, 0.5, 0.1017], ["Zn", "2h", 0.5, 0.5, 0.3009]]}}, "values": {"formation_energy_eV_per_atom": -0.416, "energy_above_hull_meV_per_atom": 15, "cohesive_energy_eV_per_atom": 3.38, "band_gap_eV": 0.0, "states_at_fermi_level_per_eV_per_atom": 0.87, "unenhanced_sommerfeld_coefficient_mJ_per_K2_per_mol_of_atoms": 2.04, "density_g_per_cm3": 6.76, "volume_Å3_per_atom": 26.1, "magnetic_order": "none", "dimensions_of_bonding": 3, "is_polar": false, "nearest_neighbours_Å": {"La–Pd": 3.18, "La–Zn": 3.23}, "neighbours": {"La1": "8 Zn at 3.25 Å and 6 La (2 at 3.73 and 4 at 3.75 Å)", "La2": "8 Zn (4 at 3.23 and 4 at 3.24 Å) and 6 La (1 at 3.73, 4 at 3.75 and 1 at 3.78 Å)", "La3": "4 Pd at 3.18 Å, 4 Zn at 3.28 Å and 6 La (1 at 3.51, 4 at 3.75 and 1 at 3.78 Å)", "Pd": "8 La at 3.18 Å [cube]", "Zn1": "8 La (4 at 3.24 and 4 at 3.25 Å)", "Zn2": "8 La (4 at 3.23 and 4 at 3.28 Å)"}, "shortest_distances_of_other_pairs_Å": {"Pd–Zn": 3.68, "Zn–Zn": 3.7, "Pd–Pd": 3.75}, "lowest_mixture_of_other_formulas": [{"formula": "LaZn", "space_group": "Pm-3m", "share_of_atoms": 0.8, "formation_energy_eV_per_atom": -0.329, "structure_is_from": "the Materials Project"}, {"formula": "LaPd", "space_group": "Cmcm", "share_of_atoms": 0.2, "formation_energy_eV_per_atom": -0.844, "structure_is_from": "the Materials Project"}], "energy_above_that_mixture_meV_per_atom": 15}, "notes_on_the_results": {"notes": ["The relaxed crystal is itself among the listed phases, one from Alexandria.", "No lower state came from starting with parallel or opposed spins."]}, "run_times": {"relaxation_and_ground_state": ["The learned potential PET-MAD, first guess at the structure, which DFT may not use (10 atoms): 12 s on 4 vCPUs (AMD EPYC).", "r²SCAN single point, 11 runs (10 atoms): from 11 s (128 k-points, light settings) to 54 s (128 k-points, spin-polarised, light settings) on 4 vCPUs (AMD EPYC), summing to 4.5 min.", "r²SCAN single point, 7 runs (20 atoms, spin-polarised, light settings): from 13 s to 35 s (both of those: 64 k-points) on 16 vCPUs (AMD EPYC), summing to 2.7 min.", "r²SCAN relaxation (10 atoms, 144 k-points, 5 steps): 12 s on 16 vCPUs (AMD EPYC).", "r²SCAN single point with band energies (10 atoms, 256 k-points, bands at 100 k-points): 12 s on 16 vCPUs (AMD EPYC).", "Together these used 68 vCPU-minutes."]}}